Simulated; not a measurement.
{"formula": "VMnRuSi", "space_group": "F-43m", "property": "Mössbauer parameters", "of": {"nucleus": "99Ru"}, "method": {"name": "r²SCAN", "program": "dft", "known_error": "In our tests its isomer shifts missed 11 measured ones by 0.06 mm/s on average, of a range of 1.9."}, "notes": ["The parameters are for atoms at rest. Velocities are for the γ ray of 89.4 keV.", "The isomer shift is against Ru metal, from the density at the nucleus by a straight line that is fitted to the measured shifts of 11 sites. Four of those are complex ions, which we calculated in salts of our own choice."], "values": {"sites": {"Ru": {"isomer_shift_mm_per_s": -0.15, "quadrupole_coupling_mm_per_s": 0}}}, "structure": {"cell": {"a": 5.762}, "sites": [["V", "4a", 0, 0, 0], ["Mn", "4c", 0.25, 0.25, 0.25], ["Ru", "4d", 0.75, 0.75, 0.75], ["Si", "4b", 0.5, 0.5, 0.5]], "relaxed_in": "r²SCAN", "starting_structure": "a calculated one from the Open Quantum Materials Database"}, "ground_state": {"method": "r²SCAN", "program": "dft", "energy_above_hull_meV_per_atom": 3, "magnetic_order": "none"}, "notes_on_the_results": {"notes": ["By Löwdin's projections, Ru's d orbitals hold 7.49 electrons. These counts move charge from anions to cations, so they compare only between sites with like neighbours, and to about 0.03 electron."]}, "run_times": {"this_property": ["r²SCAN single point with electric field gradients, 2 runs (4 atoms): 18 s (20×20×20 k-mesh) and 28 s (27×27×27 k-mesh) on 4 vCPUs (AMD EPYC).", "r²SCAN single point (4 atoms, 16×16×16 k-mesh): 10 s on 4 vCPUs (AMD EPYC).", "Together these used 3.7 vCPU-minutes."]}}